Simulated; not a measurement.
{"formula": "NaHgBF4", "space_group": "C2/m", "property": "electric field gradients and quadrupole couplings", "method": {"name": "r²SCAN", "program": "dft", "known_error": "These runs use's own PAW data, which differ from the ground state's."}, "notes": ["The gradients are for atoms at rest. Vzz is the tensor's principal value of largest size. A coupling is the size of eQVzz/h, for the isotope's tabulated quadrupole moment Q (Stone, IAEA, INDC(NDS)-0833, 2021). A site's number counts its element's sites in the structure's order.", "Spin–orbit coupling is left out, which can move the gradients at and beside Hg. In our tests it moved some heavy elements' by next to nothing, and Bi's in Bi₂Se₃ by over half.", "We haven't compared a gradient at Hg with measurement, so the known error doesn't cover it.", "The remaining notes are on the crystal's structure and ground state.", "The gap of a halide in r²SCAN is typically 25 to 35% too narrow, by our tests.", "With spin–orbit coupling a gap in r²SCAN is usually too narrow, so it needn't be nearer the real one than the gap without."], "caution": "Some of these results are doubtful; see the notes after them.", "values": {"sites": {"Na": {"Vzz_1e21_V_per_m2": -0.67, "asymmetry": 0.11, "isotope": "23Na", "quadrupole_coupling_size_MHz": 1.69, "highest_NQR_line_MHz": 0.845}, "Hg": {"Vzz_1e21_V_per_m2": -13.0, "asymmetry": 0.14, "Vzz_axis": "along c (towards a neighbouring Hg)", "isotope": "201Hg", "quadrupole_coupling_size_MHz": 122, "highest_NQR_line_MHz": 61.2}, "B": {"Vzz_1e21_V_per_m2": 0.22, "asymmetry": 0.8, "isotope": "11B", "quadrupole_coupling_size_MHz": 0.22, "highest_NQR_line_MHz": 0.121}, "F1": {"Vzz_1e21_V_per_m2": 15.4, "asymmetry": 0.06}, "F2": {"Vzz_1e21_V_per_m2": 15.1, "asymmetry": 0.01}, "F3": {"Vzz_1e21_V_per_m2": 14.3, "asymmetry": 0.12}}}, "structure": {"cell": {"a": 10.886, "b": 6.417, "c": 6.381, "beta": 100.55}, "sites": [["Na", "4i", 0.2043, 0, 0.3242], ["Hg", "4i", 0.4725, 0, 0.7493], ["B", "4i", 0.142, 0, 0.7604], ["F", "4i", 0.0125, 0, 0.7408], ["F", "4i", 0.1993, 0, 0.9734], ["F", "8j", 0.1806, 0.1766, 0.6555]], "relaxed_in": "r²SCAN", "starting_structure": "a calculated one from the Alexandria database"}, "ground_state": {"method": "r²SCAN", "program": "dft", "energy_above_hull_meV_per_atom": 76, "magnetic_order": "none"}, "notes_on_the_results": {"notes": ["Where the asymmetry is near 1, Vzz's sign and axis say little."]}, "run_times": {"this_property": ["r²SCAN single point with electric field gradients (14 atoms, 180 k-points): 41 s on 4 vCPUs (Intel Xeon)."]}}